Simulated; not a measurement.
{"formula": "MnSbS2Br", "space_group": "C2/m", "property": "relaxed structure and formation energy", "method": {"name": "r²SCAN+rVV10", "program": "dft", "known_error": "On layered crystals in our tests, it missed measured formation enthalpies by 0.08 eV per atom and volumes by 1.9% on average. Its competing phases and elements may have used any of our builds. Put on one zero, their energies agreed within 0.13 meV per atom in nine of ten, but about one magnetic run in fifty ended in another state."}, "notes": ["A learned potential took the relaxation's first steps, and DFT finished it. No distortion of lower symmetry was looked for, except any that an order of spins or orbitals brings, so the crystal may be unstable against one.", "The values with spin–orbit coupling rest on a further run, with no atom moved and the spins started along c. All the others leave it out.", "The hull is built from a list of measured and predicted phases of these elements, in the same method. Most of those were relaxed by a learned potential and then loosely by DFT, which in a few left the potential's cell as it was.", "In our tests the cohesive energies of 22 transition metals missed by 0.4 eV per atom on average, and a compound carries its elements' errors in proportion.", "A label such as Mn1 counts that element's sites, in the structure's order.", "Our list of phases has no other structure of this formula, so none was compared.", "Its gap is called direct or indirect in the zone of the magnetic cell, which is twice as large as the crystal's primitive cell and folds its bands.", "Without a U, the gap in r²SCAN+rVV10 of a compound with moments on an open d shell can be several times too narrow.", "r²SCAN+rVV10 can choose the wrong magnetic order, or give one to a crystal that really has none."], "values": {"formation_energy_eV_per_atom": -0.78, "energy_above_hull_meV_per_atom": 0, "cohesive_energy_eV_per_atom": 3.56, "band_gap_eV": 1.52, "gap_is_direct": false, "least_direct_gap_eV": 1.65, "density_g_per_cm3": 4.67, "volume_Å3_per_atom": 22.82, "magnetic_order": "antiferromagnetic", "kind_of_order_is_decided_in_this_method": true, "net_moment_μB_per_formula_unit": 0.0, "formation_energy_with_spin_orbit_eV_per_atom": -0.773, "band_gap_with_spin_orbit_eV": 1.46, "dimensions_of_bonding": 2, "is_polar": false, "nearest_neighbours_Å": {"Sb–S": 2.49, "Mn–S": 2.5, "Mn–Br": 2.65}, "neighbours": {"Mn1": "6 S (2 at 2.50 and 4 at 2.63 Å) [MnS₆ octahedron, angles 85 to 95°]", "Mn2": "2 S at 2.58 Å and 4 Br at 2.65 Å [MnS₂Br₄ octahedron, angles 87 to 93°]", "Sb": "5 S (1 at 2.49, 2 at 2.61 and 2 at 2.99 Å)", "S1": "2 Mn at 2.50 and 2.58 Å and 2 Sb at 2.61 Å", "S2": "3 Sb (1 at 2.49 and 2 at 2.99 Å) and 2 Mn at 2.63 Å", "Br": "2 Mn at 2.65 Å (93° apart)"}, "shortest_distances_of_other_pairs_Å": {"Mn–Sb": 3.76, "Mn–Mn": 3.84, "Sb–Sb": 3.84}, "lowest_mixture_of_other_formulas": [{"formula": "SbSBr", "space_group": "Pnma", "share_of_atoms": 0.6, "formation_energy_eV_per_atom": -0.518, "structure_is_from": "the Materials Project"}, {"formula": "MnS", "space_group": "F-43m", "share_of_atoms": 0.4, "formation_energy_eV_per_atom": -1.103, "structure_is_from": "the Materials Project"}], "energy_above_that_mixture_meV_per_atom": -28}, "measured": ["Measured at an unlisted temperature: a = 12.669 Å, b = 3.851 Å, c = 9.585 Å and β = 91.00° (Doussier et al., Solid State Sciences 8, 652, 2006; COD 1528449). The relaxed volume is 2.4% smaller. In the measured cell, the relaxed fractional coordinates put every atom within 0.05 Å of its measured place.", "Measured: volume 23.38 Å³/atom (diffraction)."], "structure": {"cell": {"a": 12.559, "b": 3.84, "c": 9.47, "beta": 91.63}, "sites": [["Mn", "2a", 0, 0, 0], ["Mn", "2c", 0, 0, 0.5], ["Sb", "4i", 0.2908, 0, 0.1921], ["S", "4i", 0.0728, 0, 0.7571], ["S", "4i", 0.361, 0, 0.9489], ["Br", "4i", 0.3655, 0, 0.5672]], "relaxed_in": "r²SCAN+rVV10", "before_relaxation": {"source": "a measured one from the Crystallography Open Database", "space_group": "C2/m", "cell": {"a": 12.669, "b": 3.851, "c": 9.585, "beta": 91}, "sites": [["Mn", "2a", 0, 0, 0], ["Mn", "2c", 0, 0, 0.5], ["Sb", "4i", 0.291, 0, 0.1906], ["S", "4i", 0.076, 0, 0.757], ["S", "4i", 0.36, 0, 0.9512], ["Br", "4i", 0.366, 0, 0.5701]]}}, "notes_on_the_results": {"notes": ["Through its 6 S, Mn1 shares edges with 2 Mn and 6 Sb, and corners with 2 Mn (Mn–S–Mn 138°) and 4 Sb. Through its 2 S and 4 Br, Mn2 shares edges with 2 Mn, and corners with 2 Mn (Mn–S–Mn 138°) and 4 Sb. Through its 5 S, Sb shares edges with 3 Mn and 4 Sb, and corners with 4 Mn.", "The strongest bonds, judged by their lengths, form layers, and the shortest contact between those is Sb–S at 2.99 Å. The longer bonds between the layers would make it count as three-dimensional if all were about 0.1 Å shorter, so calling it layered says little about how firmly the layers hold.", "The formation energy is relative to antiferromagnetic δ-Mn (lower in r²SCAN+rVV10 than its usual form), rhombohedral Sb, orthorhombic S₈ and solid Br₂.", "The MnS in the mixture lies 13 meV per atom below its usual form, which is in space group Fm-3m (COD 9008675).", "The relaxed crystal is itself among the listed phases, one from the Materials Project, and the Materials Project or the COD lists a sample in its space group."]}, "run_times": {"relaxation_and_ground_state": ["r²SCAN+rVV10 single point, 4 runs (10 atoms, spin-polarised): from 13 s (40 k-points, light settings) to 16 s (40 k-points) on 4 vCPUs (AMD EPYC), summing to 55 s.", "r²SCAN+rVV10 single point, 10 runs (spin-polarised, light settings): from 7 s (20 atoms, 24 k-points) to 12 s (40 atoms, 12 k-points) on 16 vCPUs (AMD EPYC), summing to 86 s.", "r²SCAN+rVV10 relaxation, 4 runs (spin-polarised): from 12 s (10 atoms, 160 k-points, 2 steps) to 26 s (20 atoms, 24 k-points, 7 steps) on 16 vCPUs (AMD EPYC), summing to 73 s.", "r²SCAN+rVV10 single point with band energies, 3 runs (20 atoms, spin-polarised): from 8 s (18 k-points, bands at 15 k-points) to 37 s (80 k-points, bands at 109 k-points) on 16 vCPUs (AMD EPYC), summing to 74 s.", "r²SCAN+rVV10+SOC single point with band energies (20 atoms, 18 k-points, bands at 15 k-points): 2.8 min on 16 vCPUs (AMD EPYC).", "Together these used 1.8 vCPU-hours."]}}